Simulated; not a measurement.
{"formula": "V2Ru2Ga", "space_group": "Cmcm", "property": "magnetic ground state among collinear orders", "method": {"name": "r²SCAN", "program": "dft", "known_error": "On metals of V to Ni other than oxides and halides in our tests, it told rightly whether a magnet has a net moment or is an antiferromagnet in 82 of 96, made strong magnets' net moments 14% too large on average, and gave moments to 13 of 22 that have no magnetic order. Its competing phases and elements may have used any of our builds. Put on one zero, their energies agreed within 0.13 meV per atom in nine of ten, but about one magnetic run in fifty ended in another state."}, "notes": ["The moments are spins alone, and a site's is that within a sphere whose radius is about 0.4 of its atom's shortest bond.", "A label such as V1 counts that element's sites, in the structure's order.", "Plain r²SCAN's moments in the antiferromagnetic metals that we tested were about right where the measured ones are large, but 1 to 2 μB too high where those are about 2 μB or less. Plain r²SCAN also gives moments, small or large, to many metals that have no magnetic order."], "caution": "Some of these results are doubtful; see the notes after them.", "structure": {"cell": {"a": 3.011, "b": 21.22, "c": 4.189}, "sites": [["V", "4c", 0, 0.0519, 0.25], ["V", "4c", 0, 0.2461, 0.25], ["Ru", "4c", 0, 0.4536, 0.25], ["Ru", "4c", 0, 0.6473, 0.25], ["Ga", "4c", 0, 0.8489, 0.25]], "relaxed_in": "r²SCAN", "starting_structure": "a calculated one from the Alexandria database"}, "values": {"magnetic_order": "antiferromagnetic", "kind_of_order_is_decided_in_this_method": false, "net_moment_μB_per_formula_unit": 0.0, "site_moments_μB": {"V1": [0.06, -0.06], "V2": [0.61, -0.61], "Ru2": [0.07, -0.07]}, "list_of_orders": [{"order": "the ground state's order (spins opposed in all of the V2–V2 pairs at 2.58 Å)", "energy_meV_per_magnetic_atom": -1.6}, {"order": "no moments", "energy_meV_per_magnetic_atom": 0}]}, "ground_state": {"method": "r²SCAN", "program": "dft", "energy_above_hull_meV_per_atom": 79}, "notes_on_the_results": {"notes": ["By their coarse meshes of k-points, the list's energies can be several meV off.", "The magnetic order is undecided, since the lowest states are too close to rank with confidence. The values are for one of them. Spins are opposed in all of the V2–V2 pairs at 2.58 Å and in none at 3.01 Å. The spins form alternating (001) layers, 2.1 Å apart. Only some starts reach its moments, and DFT often gives such a metal moments that the real one lacks, so this one's may not be real.", "This is the lowest state found from 11 collinear starts. The list's distances and energies, per magnetic atom, are from rougher runs with fewer k-points, on the structure relaxed from parallel spins. With the two compared states relaxed and with the full k-points, this state lies 2.2 meV per magnetic atom below the state without moments. The atoms that count as magnetic here are half of the V."]}}